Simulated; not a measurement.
{"formula": "MgCrIn5", "space_group": "P4/mmm", "property": "orbital make-up of the electronic states", "method": {"name": "r²SCAN, with Löwdin's projections of the states", "program": "our DFT code", "known_error": "In our tests on 61 crystals, our DFT code and VASP agreed within 0.05 eV on a centre and 1 point on a share nine times in ten, but another choice of orbitals often changes a share by 10 to 60% of itself, and typically moves a centre by 0.1 eV, or by 0.3 for an early metal's d and 0.7 for a metal's p."}, "notes": ["Our DFT code projects the states on free atoms' orbitals, made orthogonal by Löwdin's method, and our own script averages over energy, so counts and shares are approximate.", "A shell's centre is the mean energy of the middle 80% of its filled states, over all its element's atoms, and its marks are the means around their 10% and 90% points. Its count includes its share of the bonds, so a formally empty shell has one too.", "Energies are from the Fermi level, and states are counted down to −17 eV. A shell may have gaps between its marks, so its centre is a mean and needn't be a level. Weight in a distant band can pull a mark far out, and the centre too.", "Densities of states are of both spins, and are converged to about 5%, except beside narrow peaks and in dips. Those at the Fermi level are averaged over about 0.1 eV, so beside a steep edge they take in its tail.", "The rest of the states lies in shells that aren't named, such as most elements' outer s, or in no orbital, as between the atoms. Most metals' empty p shells aren't projected on, so their neighbours' counts and shares take in part of that weight.", "These states are calculated without spin–orbit coupling, which would split In 5p.", "The remaining notes are on the crystal's structure and ground state.", "r²SCAN puts the magnetic metals Cr, Fe and Co too low in energy beside many of their compounds, so one that has been made can seem unstable, most of all where that element is among its competing phases.", "r²SCAN can give a metal moments that are too large, or that the real one lacks, and can choose the wrong order."], "values": {"filled_shells": {"Cr 3d": {"electrons_per_atom": 5.0, "centre_eV": -2.01, "lower_mark_eV": -3.6, "upper_mark_eV": -0.8}, "In 5s": {"electrons_per_atom": 1.2, "centre_eV": -5.34, "lower_mark_eV": -8.6, "upper_mark_eV": -1.3}, "In 5p": {"electrons_per_atom": 2.1, "centre_eV": -3.31, "lower_mark_eV": -7.4, "upper_mark_eV": -0.6}}, "states_at_the_fermi_level_per_eV_per_atom": 0.39, "mean_states_per_eV_per_atom_in_ranges_from_the_fermi_level": {"−1.5 to 0 eV": 0.46, "−0.3 to 0 eV": 0.42, "0 to 0.3 eV": 0.41, "0 to 1.5 eV": 0.45}, "shares_at_the_fermi_level_percent": {"In 5p": 51, "In 5s": 23, "Cr 3d": 17, "the rest": 9}, "states_at_the_fermi_level_per_eV_per_atom_of_its_element": {"Cr 3d": 0.47, "In 5s": 0.13, "In 5p": 0.28}}, "structure": {"cell": {"a": 4.822, "c": 7.162}, "sites": [["Mg", "1a", 0, 0, 0], ["Cr", "1b", 0, 0, 0.5], ["In", "1c", 0.5, 0.5, 0], ["In", "4i", 0, 0.5, 0.2831]], "relaxed_in": "r²SCAN", "starting_structure": "a guess, made by putting other elements into a known structure and scaling its cell"}, "ground_state": {"method": "r²SCAN", "program": "our DFT code", "energy_above_hull_meV_per_atom": 65, "magnetic_order": "ferromagnetic"}, "notes_on_the_results": {"notes": ["Within 1.5 eV of the Fermi level the density of states, per eV and atom and averaged over about 0.1 eV, is highest (0.60) at the lower end of that range. Within 1.5 eV of the Fermi level it is lowest (0.38) at +0.45 eV."]}, "run_times": {"this_property": ["Our DFT code, r²SCAN single point with density of states (7 atoms, 320 k-points, 1,764-point k-mesh for the density of states, spin-polarised): 26 s on 16 vCPUs (AMD EPYC)."]}}